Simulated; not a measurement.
{"formula": "TiTa3", "space_group": "P4/mmm", "property": "relaxed structure and formation energy", "method": {"name": "r²SCAN", "program": "dft", "known_error": "On alloys and other crystals with few anions or none in our tests, it missed measured formation enthalpies by 0.05 eV per atom and volumes by 1.5% on average. Its competing phases and elements may have used any of our builds. Put on one zero, their energies agreed within 0.13 meV per atom in nine of ten, but about one magnetic run in fifty ended in another state."}, "notes": ["A learned potential took the relaxation's first steps, and DFT finished it. No distortion of lower symmetry was looked for, except any that an order of spins or orbitals brings, so the crystal may be unstable against one.", "The values with spin–orbit coupling rest on a further run, with no atom moved and the spins started along c. All the others leave it out.", "The hull is built from a list of measured and predicted phases of these elements, in the same method. Most of those were relaxed by a learned potential and then loosely by DFT, which in a few left the potential's cell as it was.", "In our tests the cohesive energies of 22 transition metals missed by 0.4 eV per atom on average, and a compound carries its elements' errors in proportion.", "The states at the Fermi level are averaged over about 0.1 eV.", "A label such as Ta1 counts that element's sites, in the structure's order.", "The formation energy is relative to ω-Ti (lower in r²SCAN than its usual form) and bcc Ta.", "r²SCAN can give a metal moments that are too large, or that the real one lacks, and can choose the wrong order."], "caution": "Some of these results are doubtful; see the notes after them.", "structure": {"cell": {"a": 4.665, "c": 3.279}, "sites": [["Ti", "1a", 0, 0, 0], ["Ta", "1c", 0.5, 0.5, 0], ["Ta", "2e", 0, 0.5, 0.5]], "relaxed_in": "r²SCAN", "before_relaxation": {"source": "a calculated one from the Alexandria database", "space_group": "P4/mmm", "cell": {"a": 4.672, "c": 3.282}, "sites": [["Ti", "1a", 0, 0, 0], ["Ta", "1c", 0.5, 0.5, 0], ["Ta", "2e", 0, 0.5, 0.5]]}}, "values": {"formation_energy_eV_per_atom": 0.055, "energy_above_hull_meV_per_atom": 63, "cohesive_energy_eV_per_atom": 7.08, "band_gap_eV": 0.0, "states_at_fermi_level_per_eV_per_atom": 1.32, "unenhanced_sommerfeld_coefficient_mJ_per_K2_per_mol_of_atoms": 3.1, "density_g_per_cm3": 13.75, "volume_Å3_per_atom": 17.84, "magnetic_order": "antiferromagnetic", "kind_of_order_is_decided_in_this_method": true, "net_moment_μB_per_formula_unit": 0.0, "formation_energy_with_spin_orbit_eV_per_atom": 0.048, "band_gap_with_spin_orbit_eV": 0.0, "states_at_fermi_level_with_spin_orbit_per_eV_per_atom": 1.31, "dimensions_of_bonding": 3, "is_polar": false, "nearest_neighbours_Å": {"Ta–Ta": 2.85, "Ti–Ta": 2.85}, "neighbours": {"Ti": "12 Ta (8 at 2.85 and 4 at 3.30 Å) and 2 Ti at 3.28 Å", "Ta1": "10 Ta (8 at 2.85 and 2 at 3.28 Å) and 4 Ti at 3.30 Å", "Ta2": "4 Ti at 2.85 Å and 10 Ta (4 at 2.85, 2 at 3.28 and 4 at 3.30 Å)"}, "lowest_mixture_of_other_formulas": [{"formula": "Ta", "space_group": "P-42_1m", "share_of_atoms": 0.75, "formation_energy_eV_per_atom": -0.01, "lies_below_the_elements_reference": true, "structure_is_from": "the Materials Project"}, {"formula": "Ti", "share_of_atoms": 0.25}], "energy_above_that_mixture_meV_per_atom": 63}, "notes_on_the_results": {"notes": ["Another structure of this formula, one from OQMD in space group Fm-3m, lies 1 meV per atom below the crystal, which counts as a tie, and has nearly the same volume."]}, "run_times": {"relaxation_and_ground_state": ["The learned potential PET-MAD, first guess at the structure, which DFT may not use (4 atoms): 13 s on 4 vCPUs (AMD EPYC).", "r²SCAN single point, 8 runs: from 6 s (4 atoms, 432 k-points, light settings) to 28 s (8 atoms, 216 k-points, spin-polarised, light settings) on 4 vCPUs (Intel Xeon), summing to 2.2 min.", "r²SCAN single point (8 atoms, 1,372 k-points, spin-polarised): 42 s on 16 vCPUs (Intel Xeon).", "r²SCAN relaxation, 2 runs (4 atoms, 504 k-points, spin-polarised, 5 steps): 26 to 35 s each on 4 vCPUs (Intel Xeon).", "r²SCAN relaxation, 3 runs (spin-polarised): from 14 s (8 atoms, 256 k-points, 4 steps) to 44 s (8 atoms, 1,372 k-points, 4 steps) on 16 vCPUs, summing to 74 s.", "r²SCAN single point with band energies (8 atoms, 1,372 k-points, bands at 157 k-points, spin-polarised): 29 s on 16 vCPUs (Intel Xeon).", "r²SCAN single point with density of states (8 atoms, 245 k-points, 1,960-point k-mesh for the density of states, spin-polarised): 11 s on 16 vCPUs (Intel Xeon).", "r²SCAN+SOC single point with density of states (8 atoms, 245 k-points, 1,960-point k-mesh for the density of states): 26 s on 16 vCPUs (AMD EPYC).", "Together these used 62 vCPU-minutes."]}}